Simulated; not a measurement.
{"formula": "Ca2VN3", "space_group": "C2/c", "property": "lattice thermal conductivity", "of": {"temperature_K": 300}, "method": {"name": "the phonons' Boltzmann equation with three-phonon, four-phonon and isotope scattering, and wave-like tunnelling between branches, on forces from r²SCAN", "program": "The DFT code, phono3py 4.13 and FourPhonon 1.3, with our own scripts for the force constants", "known_error": "In our test of r²SCAN near 300 K on 44 crystals that are bonded in three dimensions, it lay typically 13% above single crystals' measured values and 50% above polycrystals', and one in ten was off by a factor of 2."}, "notes": ["The conductivity is a mean over directions, for the perfect lattice as it is at 0 K, whether or not that survives to this temperature.", "The force constants were fitted to the forces in 70 randomly displaced supercells, with Born charges found by perturbation theory with r²SCAN.", "The strongest bonds set the cubic forces' share, which says little of a loosely held atom.", "The carriers' medians are weighted by the heat that each mode carries, and that of the free path needn't be the product of the other two. These medians follow whichever modes still carry the heat, so more scattering can raise them.", "Branches are counted from the lowest at each wavevector.", "The phonons' mesh has 270 wavevectors, and a listed mode's share of the heat is that of all its equivalent wavevectors together. The modes nearest Γ also stand for the longer waves that the mesh misses, so their shares, and those of the lowest frequencies, depend on the mesh.", "Tunnelling between branches is in the conductivity, and is left out of the shares of the heat and of the medians.", "The grains' walls are taken to scatter every phonon. The values by axis within one grain have the bulk crystal's tunnelling.", "An element's sites are numbered in the order in which the structure lists them.", "Wavevectors q are in the reciprocal axes of the conventional cell.", "The remaining notes are on the crystal's structure and ground state.", "The gap in r²SCAN is typically 20 to 30% too narrow, by our tests."], "structure": {"cell": {"a": 5.579, "b": 10.386, "c": 11.581, "beta": 92.18}, "sites": [["Ca", "8f", 0.2287, 0.1127, 0.4229], ["Ca", "8f", 0.2409, 0.2029, 0.8526], ["V", "8f", 0.2338, 0.4999, 0.8378], ["N", "4e", 0, 0.0061, 0.25], ["N", "4e", 0, 0.5879, 0.25], ["N", "8f", 0.1777, 0.3371, 0.371], ["N", "8f", 0.2163, 0.0924, 0.0381]], "relaxed_in": "r²SCAN", "starting_structure": "a measured one from the Crystallography Open Database"}, "values": {"conductivity_W_per_m_K": 3.3, "conductivity_by_axis_W_per_m_K": {"a": 3.5, "b": 3.2, "c": 3.3}, "isotopically_pure_conductivity_W_per_m_K": 3.3, "conductivity_in_100_nm_grains_W_per_m_K": 2.7, "conductivity_by_axis_within_one_100_nm_grain_W_per_m_K": {"a": 2.9, "b": 2.6, "c": 2.7}, "frequency_below_which_heat_is_carried_in_100_nm_grains_cm-1": {"50%": 95, "90%": 327}, "percent_of_heat_by_the_lowest_three_branches_in_100_nm_grains": 49, "lattice_thermal_diffusivity_mm2_per_s": 1.5, "isochoric_heat_capacity_MJ_per_m3_K": 2.25, "heat_carriers": {"median_free_path_nm": 14, "median_speed_km_per_s": 3.4, "median_lifetime_ps": 3.8, "percent_of_heat_capacity_that_carries_half_the_heat": 0.94}, "frequency_below_which_heat_is_carried_cm-1": {"50%": 77, "90%": 281}, "percent_of_heat_by_frequency_cm-1": {"0 to 50": 30, "50 to 100": 33, "100 to 150": 16, "150 to 200": 6, "200 to 250": 4, "250 to 300": 3, "300 to 350": 2, "350 to 400": 2, "over 400": 5}, "percent_of_heat_by_branch": {"1": 15, "2": 28, "3": 15, "4": 7, "5": 5, "6": 3, "7 to 72": 27}, "modes_that_carry_the_most_heat": [{"branch": 3, "at": "q = (1/9, 0, 0)", "equivalent_wavevectors": 2, "frequency_cm-1": 44, "speed_km_per_s": 6.2, "lifetime_ps": 18, "percent_of_heat": 3.6}, {"branch": 3, "at": "q = (0, 1/5, 0)", "equivalent_wavevectors": 2, "frequency_cm-1": 49, "speed_km_per_s": 7.4, "lifetime_ps": 13, "percent_of_heat": 3.4}, {"branch": 2, "at": "q = (1/9, 0, 0)", "equivalent_wavevectors": 2, "frequency_cm-1": 26, "speed_km_per_s": 4.2, "lifetime_ps": 34, "percent_of_heat": 3.0}, {"branch": 2, "at": "q = (0, 1/5, 0)", "equivalent_wavevectors": 2, "frequency_cm-1": 27, "speed_km_per_s": 4.2, "lifetime_ps": 35, "percent_of_heat": 3.0}, {"branch": 2, "at": "q = (1/9, 1/5, 0)", "equivalent_wavevectors": 4, "frequency_cm-1": 38, "speed_km_per_s": 3.9, "lifetime_ps": 17, "percent_of_heat": 2.4}, {"branch": 2, "at": "q = (0, 0, 1/3)", "equivalent_wavevectors": 2, "frequency_cm-1": 41, "speed_km_per_s": 4.2, "lifetime_ps": 15, "percent_of_heat": 2.3}, {"branch": 2, "at": "q = (0, 1/5, 1/3)", "equivalent_wavevectors": 4, "frequency_cm-1": 54, "speed_km_per_s": 4.4, "lifetime_ps": 8.9, "percent_of_heat": 2.2}, {"branch": 1, "at": "q = (1/9, 1/5, 0)", "equivalent_wavevectors": 4, "frequency_cm-1": 37, "speed_km_per_s": 4.2, "lifetime_ps": 12, "percent_of_heat": 2.0}], "heat_capacity_weighted_anharmonic_linewidth_percent_of_frequency": 2.3, "cubic_forces_at_classical_thermal_displacements_percent_of_harmonic": 13, "four_phonon_percent_of_heat_carrying_phonons_scattering": 9, "tunnelling_percent_of_conductivity": 18}, "ground_state": {"method": "r²SCAN", "program": "dft", "energy_above_hull_meV_per_atom": 0, "magnetic_order": "none"}, "notes_on_the_results": {"notes": ["The conductivity would be 8% higher without four-phonon scattering, and unchanged in the relaxation-time approximation.", "Our own correction for the longest sound waves, which phono3py's mesh samples poorly, gives 12% of the conductivity.", "Tunnelling isn't calculated again for the mean values without four-phonon scattering, with one isotope of each element and in grains, but is held at 0.58 W/(m K).", "By the fitted force constants, the lowest optical mode at Γ is 80 cm⁻¹, moving the atoms mostly along a, with 45% of its kinetic energy on Ca (31% on Ca1 and 13% on Ca2), 32% on V and 24% on N; and the lowest mode of the waves that double the cell, at q = (0, 0, 1/2), is 55 cm⁻¹, moving the atoms mostly along a, with 48% of its kinetic energy on Ca (26% on Ca1 and 22% on Ca2), 29% on V and 22% on N.", "A separate calculation of its harmonic spectrum, by frozen waves, found no imaginary mode at its own wavevectors."]}, "run_times": {"this_property": ["Drawing of randomly displaced supercells: 3 s on 4 vCPUs (AMD EPYC).", "r²SCAN single point, 72 runs: from 10 s (72 atoms, 4 k-points) to 47 s (120 atoms, 6 k-points) on 16 vCPUs, summing to 25 min.", "r²SCAN single point, 2 runs (72 atoms, 3 k-points): 23 to 24 s each on 4 vCPUs (AMD EPYC).", "r²SCAN DFPT permittivity and Born charges with their ground state (24 atoms, 50 k-points, further k-points of its own for the field's response): 43 s on 16 vCPUs (AMD EPYC).", "phono3py and FourPhonon, phonon Boltzmann transport with three-phonon scattering and randomly sampled four-phonon processes, after a fit of force constants to given forces (24 atoms, 270 three-phonon q-points): 7.5 min on 16 vCPUs (AMD EPYC).", "Together these used 8.8 vCPU-hours."]}}